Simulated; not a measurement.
{"formula": "K3Cu2VCl9", "space_group": "P-3m1", "property": "magnetic ground state among collinear orders", "method": {"name": "r²SCAN+U (U = 1 eV on V)", "program": "dft", "known_error": "On oxides and halides with a U in our tests, it told rightly whether a magnet has a net moment or is an antiferromagnet in 158 of 184, missed measured ordered moments by 0.3 μB on average, and gave an order to 10 of 11 that really have none. Its competing phases and elements may have used any of our builds. Put on one zero, their energies agreed within 0.13 meV per atom in nine of ten, but about one magnetic run in fifty ended in another state."}, "notes": ["The moments are spins alone, and a site's is that within a sphere whose radius is about 0.4 of its atom's shortest bond.", "A label such as Cl1 counts that element's sites, in the structure's order.", "r²SCAN binds monovalent Cu in halides too weakly against divalent Cu and the metal, by 0.3 to 0.5 eV for each Cu atom in our tests against measurement. So it makes the real CuCl, CuBr and CuI unstable, and halides with less Cu too stable."], "caution": "Some of these results are doubtful; see the notes after them.", "values": {"magnetic_order": "ferromagnetic", "kind_of_order_is_decided_in_this_method": true, "net_moment_μB_per_formula_unit": 3.0, "magnetisation_T": 0.1, "site_moments_μB": {"Cu": 0.33, "V": 1.79, "Cl1": 0.07}, "spin_polarisation_at_fermi_level_percent": -100, "whole_band_gap_of_the_insulating_spin_eV": 0.91, "list_of_orders": [{"order": "parallel spins", "energy_meV_per_magnetic_atom": 0}, {"order": "spins opposed in none of the V–V pairs at 6.90 Å and all at 8.47 Å", "energy_meV_per_magnetic_atom": 5.3}, {"order": "parallel spins on V with Cu opposed", "energy_meV_per_magnetic_atom": 9.1}, {"order": "spins opposed in 2/3 of the V–V pairs at 6.90 Å and all at 8.47 Å", "energy_meV_per_magnetic_atom": 66}]}, "structure": {"cell": {"a": 6.897, "c": 8.474}, "sites": [["K", "1a", 0, 0, 0], ["K", "2d", "1/3", "2/3", 0.3251], ["Cu", "2d", "1/3", "2/3", 0.851], ["V", "1b", 0, 0, 0.5], ["Cl", "3e", 0.5, 0, 0], ["Cl", "6i", 0.1647, 0.8353, 0.6619]], "relaxed_in": "r²SCAN+U (U = 1 eV on V)", "starting_structure": "a calculated one from the Alexandria database"}, "ground_state": {"method": "r²SCAN+U", "program": "dft", "energy_above_hull_meV_per_atom": 30}, "notes_on_the_results": {"notes": ["By their coarse meshes of k-points, the list's energies can be several meV off.", "The polarisation is averaged over about 0.1 eV, and is negative since it favours the minority spin.", "The pairs that Cl bridges at over 140° are Cu–Cl–Cu at 4.72 Å (180°); and Cu–Cl–V at 4.97 Å (176°).", "This is the lowest state found from 14 collinear starts. The list's distances and energies, per V, are from rougher runs with fewer k-points, on the structure relaxed from parallel spins. With the full k-points, and relaxed only where that promised a gain, the best other state lies 7.0 meV per V higher. The list leaves out further states, from +76 up.", "The electrons with a U may settle in several states, and this is the lowest that a search found in this cell.", "It is a half-metal, with its gap in the majority spin.", "The crystal comes out as a metal with its U, which suits insulators: a U favours moments, and an order of charges or orbitals that would open a gap can be missed."]}}